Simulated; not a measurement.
{"formula": "LaNi4Si", "space_group": "Cmmm", "property": "surface energy and work function", "of": {"face": "(1 1 0)", "terminations": ["Ni, with NiSi at 0.70 Å beneath it as cut", "LaNi, with Ni at 1.50 Å beneath it as cut"]}, "method": {"name": "r²SCAN on a slab", "program": "dft", "known_error": "In our r²SCAN tests, work functions were 0.2 eV too low on average and up to 0.7 (37 faces of 16 crystals), and five elements' mean surface energies within 21% of measurement; compounds' are untested."}, "notes": ["The slab has no spin, so any moment that Ni would take up at the face is left out.", "The surface stress is rough: in our test on one face of a metal, it went from 0.8 to 1.9 N/m with the mesh and the thickness.", "The cut breaks 26.0 La–Ni (2.81 to 3.14 Å), 20.8 Ni–Ni (2.49 to 3.01 Å), 10.4 La–Si (3.27 Å) and 5.2 Ni–Si (2.43 Å) bonds per nm², for the two new faces together.", "The slab's two sides differ, so its energy and stress are their means, and any pair of numbers is in the order of the terminations.", "The slab is bare and stoichiometric. A learned potential (PET-OMat) chose its cut and starting positions, from which r²SCAN relaxed it, with its middle held. A reconstruction may have been missed, and no other thickness was tried."], "values": {"mean_surface_energy_J_per_m2": 1.65, "work_function_eV": [4.84, 3.05], "mean_tensile_surface_stress_averaged_over_directions_N_per_m": 2.2, "outer_atoms_move_out_from_slab_middle_A": [{"Ni": -0.22}, {"La": 0.09, "Ni": -0.18}]}, "structure": {"cell": {"a": 5.213, "b": 8.218, "c": 3.957}, "sites": [["La", "2a", 0, 0, 0], ["Ni", "4f", 0.25, 0.25, 0.5], ["Ni", "4i", 0, 0.342, 0], ["Si", "2c", 0.5, 0, 0.5]], "relaxed_in": "r²SCAN", "starting_structure": "a calculated one from the Materials Project", "slab": {"atoms": 24, "thickness_A": 17.6, "surface_cell": {"a": 3.96, "b": 4.87, "gamma": 90.0}}}, "ground_state": {"method": "r²SCAN", "program": "dft", "energy_above_hull_meV_per_atom": 0, "magnetic_order": "none"}, "run_times": {"this_property": ["The learned potential PET-OMat, first guess at the structure, which DFT may not use (6 atoms): 9 s on 4 vCPUs (Intel Xeon).", "The learned potential PET-OMat, screening and relaxations of candidate slabs, 3 runs (at most 112 atoms): from 44 s (1 face) to 2.0 min (12 faces) on 16 vCPUs, summing to 3.7 min.", "r²SCAN relaxation in a fixed cell, 4 runs (cell with vacuum): from 34 s (24 atoms, 64 k-points, 4 steps) to 1.7 min (48 atoms, 36 k-points, 5 steps) on 16 vCPUs (AMD EPYC), summing to 4.2 min.", "r²SCAN single point, 8 runs: from 12 s (6 atoms, 2,448 k-points) to 1.7 min (24 atoms, 168 k-points, cell with vacuum) on 16 vCPUs (AMD EPYC), summing to 5.5 min.", "Together these used 3.6 vCPU-hours.", "These runs were for 4 cuts of its faces together."]}}